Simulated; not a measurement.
{"material": "amorphous In₈₁Ge₁₉ oxide", "nominal_atomic_percent": {"Ge": 7.32, "In": 31.21, "O": 61.46}, "how_its_cells_were_made": "The learned potential PET-MAD-S 1.6 cooled 6 melts of about 102 atoms (starting temperature 3000 to 3500 K) at 67 to 77 K/ps, with its pressure corrected to DFT's, to 45% of their starting temperature, and then to 300 K in a few ps. VASP, in r²SCAN+rVV10 without spin, then relaxed each glass's atoms and volume at 0 K. Springs kept the hot anions from pairing. So fast a quench leaves more disorder than a real glass has, and the composition may really crystallise or unmix.", "cell": "Number 1 of 6. One cell's values scatter about the glass's.", "atoms_in_the_cell": {"Ge": 7, "In": 32, "O": 62}, "structure": {"method": "A learned potential's quench, last relaxed in r²SCAN+rVV10 by our DFT code.", "cubic_cell_side_angstrom": 10.971, "positions_angstrom": {"Ge": [[1.97, 0.7, 0.88], [5.01, 7.62, 4.16], [7.22, 8.41, 7.51], [6.42, 0.41, 8.13], [10.05, 4.64, 8.62], [10.0, 3.5, 3.24], [9.97, 8.92, 0.48]], "In": [[9.93, 10.55, 8.27], [3.42, 10.76, 8.56], [1.9, 8.12, 10.74], [8.1, 6.37, 9.82], [4.55, 9.94, 2.22], [1.45, 2.33, 9.41], [7.39, 1.47, 2.87], [1.35, 5.43, 4.87], [10.43, 6.63, 2.26], [7.42, 3.12, 9.68], [7.05, 10.77, 0.01], [1.86, 8.82, 3.07], [10.53, 10.96, 3.33], [0.03, 2.31, 6.28], [5.2, 4.21, 4.28], [1.56, 10.54, 5.85], [5.77, 5.69, 7.07], [2.32, 4.97, 7.82], [4.83, 2.53, 1.24], [7.91, 2.67, 6.15], [5.19, 8.09, 10.13], [9.99, 1.42, 0.34], [8.28, 6.03, 4.71], [3.44, 7.84, 7.31], [7.13, 7.32, 1.82], [10.64, 7.64, 6.77], [3.59, 2.52, 6.79], [4.73, 5.0, 10.21], [2.34, 2.55, 3.64], [4.81, 10.92, 5.26], [2.8, 5.84, 1.85], [8.18, 10.42, 5.4]], "O": [[6.71, 5.02, 8.8], [9.52, 2.02, 2.43], [1.04, 6.45, 0.75], [4.39, 6.98, 5.63], [7.96, 10.96, 8.99], [5.83, 0.59, 1.69], [0.73, 4.34, 9.02], [3.13, 1.45, 2.0], [8.89, 8.99, 6.82], [6.05, 6.33, 3.52], [10.88, 8.69, 1.98], [9.03, 7.39, 0.55], [9.55, 3.47, 7.44], [4.46, 4.32, 6.26], [4.8, 0.86, 7.3], [6.14, 3.15, 2.77], [0.42, 0.13, 1.49], [5.51, 7.95, 8.04], [0.53, 9.45, 7.38], [0.06, 9.03, 10.07], [1.59, 3.76, 6.13], [8.59, 7.48, 3.25], [3.7, 4.27, 0.9], [1.7, 6.69, 6.74], [3.17, 8.8, 9.22], [8.52, 10.66, 3.41], [7.91, 1.79, 0.28], [0.73, 3.9, 3.28], [10.59, 1.26, 9.3], [3.2, 4.59, 3.66], [9.48, 0.8, 6.44], [7.25, 7.04, 6.36], [6.58, 10.06, 6.83], [9.07, 4.4, 10.08], [3.97, 5.99, 8.47], [7.71, 8.31, 9.2], [6.36, 6.35, 0.12], [8.99, 10.34, 0.6], [9.19, 4.96, 2.75], [6.93, 2.12, 7.89], [6.82, 1.14, 4.98], [1.36, 6.77, 3.34], [5.77, 9.25, 4.12], [5.45, 10.67, 9.5], [3.68, 6.95, 0.13], [7.05, 4.48, 5.45], [3.38, 9.79, 6.58], [3.22, 10.29, 3.9], [1.01, 2.29, 0.49], [2.64, 0.71, 10.21], [1.83, 1.19, 7.31], [10.3, 6.17, 5.34], [0.87, 1.25, 4.55], [3.97, 1.93, 4.82], [9.77, 6.35, 8.32], [3.18, 3.27, 8.7], [6.04, 9.0, 0.91], [9.53, 3.09, 4.87], [0.44, 9.44, 4.51], [2.64, 9.78, 1.17], [3.83, 7.78, 2.83], [5.51, 3.03, 10.37]]}}, "density": {"method": "The volume that VASP's r²SCAN+rVV10 gave after the learned potential's quench.", "known_error": "It was 4% from the measured density (root mean square) in 45 oxide glasses and dense films.", "g_per_cm3": 6.51}, "thermal_conductivity": {"method": "Calculated by the harmonic theory of Allen and Feldman, in r²SCAN+rVV10 without spin, by our plane-wave PAW DFT code. That relaxed the cell's atoms again at its volume, to 0.003 eV/Å, and found its force constants by perturbation theory, at 500 eV and Γ. They were interpolated to 4×4×4 wavevectors, with the long-ranged forces of the Born charges. A mode's diffusivity sums its couplings to the others by the heat flux, and we gave that sum's delta function a Gaussian's standard deviation of 1 meV, which is four spacings of the lower half of the modes. The modes have Bose–Einstein statistics, and the structure is frozen at every temperature. Anharmonicity, the long free paths of sound waves, any electrons' heat and a film's interfaces are left out.", "known_error": "It usually reads low, and it failed its check on films. For about 55 bulk oxide glasses at room temperature, it gave a median 0.8 of the measured value, and 0.65 to 1.1 for eight in ten. About a quarter of those were measured as diffusivities, which we multiplied by our own heat capacities. For 19 oxide and nitride films the median was 0.8 too, but that range was 0.5 to 1.6, and it predicted the changes between one laboratory's films no better than assuming none. In–Zn and In–Ga–Zn oxides read 0.45 to 0.75, and no oxide of Hf or Zr could be checked. Other temperatures are nearly unchecked, and the cold values can be much lower still, as Si₃N₄'s was at 100 K.", "at_300_k_w_per_m_k": 0.718, "along_x_y_and_z_at_300_k_w_per_m_k": [0.725, 0.715, 0.713], "by_temperature_w_per_m_k": {"100 K": 0.403, "150 K": 0.531, "200 K": 0.618, "250 K": 0.677, "300 K": 0.718, "400 K": 0.766, "500 K": 0.792, "600 K": 0.807}}, "dielectric_response": {"method": "Perturbation theory in r²SCAN+rVV10 by our DFT code, on a shifted 2×2×2 mesh, with the ions' part from the harmonic modes at Γ. One soft mode can dominate that part in a cell.", "known_error": "These weren't themselves checked against measurements. In 356 oxide cells both constants were a median 2% above those of a method in VASP, whose static constant erred by about 25% against measured oxides. That one was 1.6 to 1.8 times too high for five of nine films with much La or Zr, and only 0.4 to 0.6 of the four highest measured constants, those of Nb₂O₅, SrTa₂O₆, LaLuO₃ and a bismuth borate.", "electronic_dielectric_constant": 4.26, "static_dielectric_constant": 16.0, "mean_born_charges_e": {"Ge": 3.43, "In": 3.28, "O": -2.08}}, "run_times": ["r²SCAN+rVV10 relaxation, perturbation theory with a field and Allen–Feldman sums in our DFT code (101 atoms): 635 s on 16 vCPUs (AMD EPYC)."]}